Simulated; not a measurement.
{"material": "HfO2 with Al on 6.25% of the cation sites and compensating vacancies on 1.56% of the O sites, as a (001) film at -1% biaxial strain", "series": ["Fluorite oxides with 2 Al on cation sites and 1 anion vacancy, in a cell of 32 formula units, as a (001) film at -1% strain: the host changes", "HfO2 with 2 Al on cation sites and 1 anion vacancy, in a cell of 32 formula units, as a (001) film: the strain changes", "HfO2 with 2 X on cation sites and 1 anion vacancy, in a cell of 32 formula units, as a (001) film at -1% strain: the element X changes"], "method": "Plane-wave PAW DFT in our DFT code, with static nuclei, in a neutral periodic cell of 32 formula units, Hf30Al2O63. Structures were searched with the learned potential PET-MAD, which also proposed the steps, and relaxed on r²SCAN+rVV10's forces at the k-point (¼, ¼, ¼). Values in r²SCAN, PBEsol and LDA are each relaxed again in that functional, on its own lattice, and HSE06's are single points on the r²SCAN+rVV10 structures. Energies, gaps and charges are taken on four k-points that include Γ, after a search for lower electronic states, which also tries spin in the main method, and in the others if the gap is narrow. A gap is between the last filled and the first empty level there, a defect's included. The smooth cutoff is centred at 570 eV, or 510 eV in HSE06. The film is a bulk cell with no surfaces, whose plane is held at this strain from the same composition's stress-free polar phase (positive is tensile). It can stretch and shear out of that plane. The polar phase's long axis is a, its polar and spacer layers alternate along b, and its polar axis is c. Space groups are those of the pure oxides. Each phase was tested for a plateau by relaxing its atoms further, towards 0.001 eV/Å, and then its cell if they moved, and any fall of over 0.5 meV per formula unit was kept. The cations are in one fixed quasi-random arrangement. Coordinations are Hoppe's effective ones, with their weighted bond lengths. PET-MAD tried each compensating vacancy or guest anion on each site in turn, separately in each stress-free phase. The search for the tetragonal phase leans against forms in which Hf and Zr lose their eighth bond, and of two searches for a sevenfold phase, one that keeps it whole is preferred to one that half collapses. Each rival phase is clamped to the same plane, in the lowest of the orientations that fit it best. The polar phase has the film's named orientation, and is listed again in its own lowest one, which is the fair match for its rivals. Lattices are in the first one's axes. The orientations that are tried follow the pure phase's shape and symmetry, so with dopants or vacancies an untried one can lie lower. The other methods keep the main one's orientations, which needn't be their lowest, as the functionals differ in how far they favour a denser one. A phase that wasn't found may last in an orientation that fits less well. Two cells' levels are lined up by the mean electrostatic potential at their O atoms. There is no vibrational, surface or interface energy.", "known_errors": ["The checks against measurements give mean differences, for r²SCAN+rVV10 unless another method is named. Our marks were set beforehand. A value's is in brackets, and changes between compositions or stresses have to be within 50% of their size, with 80% going the right way.", "The polar phase's lattice constants, against measured ones of HfO2 with Ce, Y or Zr and of ZrO2: 0.6% off on 16 values (mark 1%). This met our marks.", "The HSE06 gap, against a film of Hf0.5Zr0.5O2: 6% too high on 1 value (mark 10%). This met our marks.", "The tetragonal phase's energy over the monoclinic's at 0 K, against the heats of that change in hot HfO2 and ZrO2: 28% too high on 2 values (mark 30%); the change is 98% off. This missed our marks.", "Whether the dopants with which one lab found a high remanent polarisation (Y, La, Sr, Ba, Nd, Sm and Er) favour polar over monoclinic HfO2, at 6.25%, more than those with a low one (Al, Ga, In, Mg, Co and Ni): 42 of 42 pairs go the right way. This met our marks. The order within either group wasn't tested.", "Which way HfO2's phases move with more Y, Sr, Ba, Mg or Ce, against experiment: 5 of 6 go the right way. This met our marks. The wrong one is Mg's.", "Other dopants weren't checked, nor the effects of vacancies or strain.", "VASP's r²SCAN+rVV10 differs by 6% on 23 energies (of 36 meV per formula unit on average).", "In undoped crystals, on 33 energies (of 47 meV per formula unit on average), the differences from the RPA are 6% for r²SCAN+rVV10, 33% for r²SCAN, 13% for PBEsol, 35% for LDA and 50% for HSE06.", "A doped cell's stress-free phases are searched twice, the second time harder. So a lower form may remain.", "Another quasi-random arrangement of the dopants changed 84 energies between phases by 24% on average, and 28 meV per formula unit at most."], "doubts": ["Some of these results are doubtful; see the notes after them."], "energy_over_the_polar_phase_meV_per_formula_unit": {"monoclinic (P2₁/c)": {"r²SCAN+rVV10": -30.6, "r²SCAN": -45.0, "PBEsol": -45.5, "LDA": -35.1, "HSE06": -51.1, "methods_agree_on_the_sign": "yes"}, "antipolar orthorhombic (Pbca)": {"r²SCAN+rVV10": -9.9, "r²SCAN": -4.1, "PBEsol": -6.7, "LDA": -8.3, "HSE06": -2.0, "methods_agree_on_the_sign": "too close to tell"}, "tetragonal (P4₂/nmc)": {"r²SCAN+rVV10": 26.6, "r²SCAN": 25.4, "PBEsol": 26.5, "LDA": 23.7, "HSE06": 21.1, "methods_agree_on_the_sign": "yes"}, "non-polar orthorhombic (Pbcn)": {"r²SCAN+rVV10": 47.0, "r²SCAN": 9.8, "PBEsol": 44.9, "HSE06": -18.8, "methods_agree_on_the_sign": "no among these, but there is no value in LDA"}, "best-oriented polar": {"r²SCAN+rVV10": 0.0, "r²SCAN": 0.0, "PBEsol": 0.0, "LDA": 0.0, "HSE06": 0.0, "methods_agree_on_the_sign": "too close to tell"}}, "lowest_of_these": {"r²SCAN+rVV10": "monoclinic", "r²SCAN": "monoclinic", "PBEsol": "monoclinic", "LDA": "monoclinic", "HSE06": "monoclinic"}, "changes": {"from": "HfO2 with Al on 6.25% of the cation sites and compensating vacancies on 1.56% of the O sites, as a (001) film at 0% biaxial strain", "the monoclinic (P2₁/c) phase's energy over that of the polar phase in the film's named orientation, in meV per formula unit": {"r²SCAN+rVV10": 0.2, "r²SCAN": -1.2, "PBEsol": 1.0, "LDA": 2.1, "HSE06": -0.3, "methods_agree_on_the_sign": "too close to tell"}, "the antipolar orthorhombic (Pbca) phase's energy over that of the polar phase in the film's named orientation, in meV per formula unit": {"r²SCAN+rVV10": -8.0, "r²SCAN": -9.5, "PBEsol": -7.3, "LDA": -6.1, "HSE06": -11.8, "methods_agree_on_the_sign": "yes"}, "the tetragonal (P4₂/nmc) phase's energy over that of the polar phase in the film's named orientation, in meV per formula unit": {"r²SCAN+rVV10": 1.2, "r²SCAN": 1.1, "PBEsol": 0.8, "LDA": -0.2, "HSE06": 0.1, "methods_agree_on_the_sign": "too close to tell", "note": "In the other case the tetragonal cell has lost many of its eighth bonds."}, "the non-polar orthorhombic (Pbcn) phase's energy over that of the polar phase in the film's named orientation, in meV per formula unit": {"r²SCAN+rVV10": -25.1, "r²SCAN": -26.7, "PBEsol": -22.8, "HSE06": -26.9, "methods_agree_on_the_sign": "yes among these, but there is no value in LDA", "note": "The other case's record lists a doubt on this."}, "the best-oriented polar phase's energy over that of the polar phase in the film's named orientation, in meV per formula unit": {"r²SCAN+rVV10": 0.0, "r²SCAN": 0.0, "PBEsol": 0.0, "LDA": 0.0, "HSE06": 0.0, "methods_agree_on_the_sign": "too close to tell"}, "the polar phase's gap, in eV": {"r²SCAN+rVV10": 0.04, "r²SCAN": 0.04, "PBEsol": 0.03, "LDA": 0.05, "HSE06": 0.05, "methods_agree_on_the_sign": "too close to tell"}, "the polar phase's last filled and first empty levels, in eV": {"HSE06": [0.05, 0.1]}}, "phases": {"polar orthorhombic (Pca2₁)": {"search": "PET-MAD relaxed 17 starts, of which 17 kept this phase, and r²SCAN+rVV10 refined 1.", "r²SCAN+rVV10": {"a_b_c_A": [5.171, 4.948, 5.062], "angles_deg": [90.4, 90.4, 90.0], "volume_per_cation_site_A3": 32.38, "by_element": {"Al": {"coordination": 5.2, "bond_A": 1.912, "bader_charge_e": 2.6}, "Hf": {"coordination": 6.6, "bond_A": 2.118, "bader_charge_e": 2.73}, "O": {"coordination": 3.3, "bond_A": 2.102, "bader_charge_e": -1.38}}, "mean_anion_shifts_from_fluorite_A": {"tetragonal_along_a": 0.34, "polar_along_c": 0.252, "antipolar_along_c": 0.259}, "mean_stress_in_the_plane_GPa": -4.5, "rms_shift_from_the_pure_phase_A": 0.14}, "r²SCAN": {"a_b_c_A": [5.191, 4.96, 5.076], "angles_deg": [90.5, 90.3, 90.0]}, "PBEsol": {"a_b_c_A": [5.167, 4.948, 5.062], "angles_deg": [90.5, 90.4, 90.0]}, "LDA": {"a_b_c_A": [5.115, 4.909, 5.02], "angles_deg": [90.4, 90.5, 90.0]}, "gap_eV": {"r²SCAN+rVV10": 4.3, "r²SCAN": 4.34, "PBEsol": 3.81, "LDA": 3.81, "HSE06": 5.45}, "lowest_sites_found": [{"what": "anion vacancy", "bonded_sites": ["Al", "Hf", "Hf"], "nearest_dopant_A": 2.1}]}, "monoclinic (P2₁/c)": {"search": "PET-MAD relaxed 20 starts, of which 20 kept this phase, and r²SCAN+rVV10 refined 4.", "r²SCAN+rVV10": {"a_b_c_A": [5.171, 4.948, 5.28], "angles_deg": [98.3, 90.4, 90.0], "volume_per_cation_site_A3": 33.42, "by_element": {"Al": {"coordination": 5.2, "bond_A": 1.923, "bader_charge_e": 2.59}, "Hf": {"coordination": 6.6, "bond_A": 2.111, "bader_charge_e": 2.71}, "O": {"coordination": 3.3, "bond_A": 2.099, "bader_charge_e": -1.38}}, "mean_stress_in_the_plane_GPa": -4.3}, "r²SCAN": {"a_b_c_A": [5.191, 4.96, 5.306], "angles_deg": [98.4, 90.4, 90.0]}, "PBEsol": {"a_b_c_A": [5.167, 4.948, 5.288], "angles_deg": [98.5, 90.3, 90.0]}, "LDA": {"a_b_c_A": [5.115, 4.909, 5.238], "angles_deg": [98.5, 90.2, 90.0]}, "gap_eV": {"r²SCAN+rVV10": 4.56, "r²SCAN": 4.59, "PBEsol": 3.98, "LDA": 3.93, "HSE06": 5.71}, "last_filled_and_first_empty_levels'_shifts_from_the_polar_phase_eV": {"HSE06": [-0.07, 0.2]}, "lowest_sites_found": [{"what": "anion vacancy", "bonded_sites": ["Al", "Hf", "Hf"], "nearest_dopant_A": 2.0}]}, "antipolar orthorhombic (Pbca)": {"search": "PET-MAD relaxed 19 starts, of which 19 kept this phase, and r²SCAN+rVV10 refined 2.", "r²SCAN+rVV10": {"a_b_c_A": [5.171, 4.948, 5.042], "angles_deg": [90.4, 90.3, 90.0], "volume_per_cation_site_A3": 32.25, "by_element": {"Al": {"coordination": 5.7, "bond_A": 1.959, "bader_charge_e": 2.6}, "Hf": {"coordination": 6.7, "bond_A": 2.121, "bader_charge_e": 2.72}, "O": {"coordination": 3.4, "bond_A": 2.108, "bader_charge_e": -1.38}}, "mean_stress_in_the_plane_GPa": -2.4}, "r²SCAN": {"a_b_c_A": [5.191, 4.96, 5.055], "angles_deg": [90.4, 90.3, 90.0]}, "PBEsol": {"a_b_c_A": [5.167, 4.948, 5.043], "angles_deg": [90.4, 90.3, 90.0]}, "LDA": {"a_b_c_A": [5.115, 4.909, 5.002], "angles_deg": [90.4, 90.3, 90.0]}, "gap_eV": {"r²SCAN+rVV10": 4.23, "r²SCAN": 4.31, "PBEsol": 3.78, "LDA": 3.74, "HSE06": 5.35}, "last_filled_and_first_empty_levels'_shifts_from_the_polar_phase_eV": {"HSE06": [0.05, -0.04]}, "lowest_sites_found": [{"what": "anion vacancy", "bonded_sites": ["Al", "Hf", "Hf", "Hf"], "nearest_dopant_A": 2.2}]}, "tetragonal (P4₂/nmc)": {"search": "PET-MAD relaxed 18 starts, of which 18 kept this phase, and r²SCAN+rVV10 refined 2.", "r²SCAN+rVV10": {"a_b_c_A": [5.171, 4.948, 5.082], "angles_deg": [89.9, 89.3, 90.0], "volume_per_cation_site_A3": 32.51, "by_element": {"Al": {"coordination": 4.0, "bond_A": 1.788, "bader_charge_e": 2.58}, "Hf": {"coordination": 6.6, "bond_A": 2.12, "bader_charge_e": 2.73}, "O": {"coordination": 3.2, "bond_A": 2.093, "bader_charge_e": -1.38}}, "mean_stress_in_the_plane_GPa": -4.7, "rms_shift_from_the_pure_phase_A": 0.33, "share_of_Hf_and_Zr_with_eight_bonds_of_those_that_vacancies_allow": 0.5}, "r²SCAN": {"a_b_c_A": [5.191, 4.96, 5.093], "angles_deg": [89.9, 89.2, 90.0]}, "PBEsol": {"a_b_c_A": [5.167, 4.948, 5.081], "angles_deg": [90.0, 89.3, 90.0]}, "LDA": {"a_b_c_A": [5.115, 4.909, 5.039], "angles_deg": [90.0, 89.3, 90.0]}, "gap_eV": {"r²SCAN+rVV10": 4.71, "r²SCAN": 4.74, "PBEsol": 4.16, "LDA": 4.12, "HSE06": 5.87}, "last_filled_and_first_empty_levels'_shifts_from_the_polar_phase_eV": {"HSE06": [-0.1, 0.33]}, "lowest_sites_found": [{"what": "anion vacancy", "bonded_sites": ["Al", "Hf", "Hf", "Hf"], "nearest_dopant_A": 2.1}]}, "non-polar orthorhombic (Pbcn)": {"search": "PET-MAD relaxed 17 starts, of which 17 kept this phase, and r²SCAN+rVV10 refined 1.", "r²SCAN+rVV10": {"a_b_c_A": [5.171, 4.948, 5.601], "angles_deg": [89.5, 89.3, 90.0], "volume_per_cation_site_A3": 35.82, "by_element": {"Al": {"coordination": 5.4, "bond_A": 1.911, "bader_charge_e": 2.6}, "Hf": {"coordination": 5.8, "bond_A": 2.08, "bader_charge_e": 2.73}, "O": {"coordination": 2.9, "bond_A": 2.068, "bader_charge_e": -1.39}}, "mean_stress_in_the_plane_GPa": 1.8}, "r²SCAN": {"a_b_c_A": [5.191, 4.96, 5.639], "angles_deg": [89.5, 89.6, 90.0]}, "PBEsol": {"a_b_c_A": [5.167, 4.948, 5.608], "angles_deg": [89.5, 89.3, 90.0]}, "gap_eV": {"r²SCAN+rVV10": 4.33, "r²SCAN": 4.36, "PBEsol": 4.01, "HSE06": 5.56}, "last_filled_and_first_empty_levels'_shifts_from_the_polar_phase_eV": {"HSE06": [-0.3, -0.18]}, "lowest_sites_found": [{"what": "anion vacancy", "bonded_sites": ["Al", "Hf", "Hf"], "nearest_dopant_A": 2.0}]}, "best-oriented polar": {"search": "PET-MAD relaxed 20 starts, of which 20 kept this phase, and r²SCAN+rVV10 refined 3.", "r²SCAN+rVV10": {"a_b_c_A": [5.171, 4.948, 5.062], "angles_deg": [90.4, 90.4, 90.0], "volume_per_cation_site_A3": 32.38, "by_element": {"Al": {"coordination": 5.2, "bond_A": 1.912, "bader_charge_e": 2.6}, "Hf": {"coordination": 6.6, "bond_A": 2.118, "bader_charge_e": 2.73}, "O": {"coordination": 3.3, "bond_A": 2.102, "bader_charge_e": -1.38}}, "mean_stress_in_the_plane_GPa": -4.5}, "r²SCAN": {"a_b_c_A": [5.191, 4.96, 5.076], "angles_deg": [90.5, 90.3, 90.0]}, "PBEsol": {"a_b_c_A": [5.167, 4.948, 5.062], "angles_deg": [90.5, 90.4, 90.0]}, "LDA": {"a_b_c_A": [5.115, 4.909, 5.02], "angles_deg": [90.4, 90.5, 90.0]}, "gap_eV": {"r²SCAN+rVV10": 4.3, "r²SCAN": 4.34, "PBEsol": 3.81, "LDA": 3.81, "HSE06": 5.45}, "last_filled_and_first_empty_levels'_shifts_from_the_polar_phase_eV": {"HSE06": [0.0, 0.0]}}}, "r²SCAN+rVV10_structure_of_the_polar_phase": {"cell_A": [[10.341, 0.0, 0.0], [0.0, 9.897, 0.0], [-0.072, -0.073, 10.124]], "fractional_positions": {"Al": "0.9974 0.0078 0.0060; 0.2172 0.4946 0.2692", "Hf": "0.0155 0.0074 0.5012; 0.9854 0.2390 0.2481; 0.9854 0.2345 0.7596; 0.0235 0.5086 0.0066; 0.0136 0.5058 0.5012; 0.9965 0.7464 0.2482; 0.9834 0.7448 0.7508; 0.2316 0.0106 0.2437; 0.2415 0.0110 0.7438; 0.2637 0.2490 0.0118; 0.2659 0.2412 0.4987; 0.2317 0.5100 0.7463; 0.2731 0.7276 0.0140; 0.2632 0.7331 0.4879; 0.5112 0.0122 0.9971; 0.5157 0.0084 0.4961; 0.4822 0.2495 0.2503; 0.4825 0.2463 0.7508; 0.5247 0.5108 0.9953; 0.5147 0.5096 0.4942; 0.4890 0.7411 0.2493; 0.4781 0.7412 0.7431; 0.7337 0.0106 0.2455; 0.7315 0.0093 0.7492; 0.7658 0.2409 0.9993; 0.7670 0.2403 0.5004; 0.7401 0.5091 0.2493; 0.7353 0.5116 0.7470; 0.7734 0.7470 0.9993; 0.7662 0.7406 0.4967", "O": "0.1317 0.1503 0.1303; 0.1167 0.1411 0.3787; 0.1358 0.1471 0.6312; 0.1084 0.0931 0.8873; 0.0688 0.4094 0.1868; 0.1835 0.4082 0.4312; 0.0637 0.4084 0.6833; 0.1823 0.4062 0.9210; 0.1526 0.6266 0.1370; 0.1149 0.6346 0.3742; 0.1306 0.6455 0.6249; 0.1225 0.6583 0.8828; 0.0818 0.8986 0.1337; 0.1730 0.8978 0.4073; 0.0728 0.9077 0.6764; 0.3822 0.1111 0.1259; 0.3658 0.1011 0.3740; 0.3829 0.1042 0.6252; 0.3579 0.1169 0.8757; 0.3144 0.3562 0.1868; 0.4362 0.3341 0.4350; 0.3165 0.3420 0.6783; 0.4359 0.3417 0.9346; 0.4046 0.6207 0.1105; 0.3599 0.5952 0.3582; 0.3797 0.6034 0.6170; 0.3703 0.6039 0.8699; 0.3241 0.8458 0.1763; 0.4317 0.8345 0.4284; 0.3135 0.8401 0.6659; 0.3944 0.8622 0.9113; 0.6315 0.1474 0.1228; 0.6173 0.1462 0.3726; 0.6317 0.1462 0.6240; 0.6111 0.1453 0.8744; 0.5701 0.4137 0.1794; 0.6853 0.4112 0.4312; 0.5661 0.4144 0.6803; 0.6911 0.4129 0.9266; 0.6476 0.6454 0.1238; 0.6185 0.6435 0.3727; 0.6296 0.6482 0.6212; 0.6182 0.6526 0.8721; 0.5684 0.9090 0.1710; 0.6807 0.9087 0.4242; 0.5634 0.9109 0.6776; 0.6743 0.9087 0.9279; 0.8868 0.0977 0.1183; 0.8673 0.1017 0.3736; 0.8842 0.1028 0.6256; 0.8580 0.1097 0.8732; 0.8182 0.3367 0.1800; 0.9335 0.3360 0.4306; 0.8189 0.3374 0.6842; 0.9419 0.3349 0.9385; 0.8952 0.6104 0.1264; 0.8694 0.6052 0.3747; 0.8804 0.6048 0.6251; 0.8722 0.6072 0.8767; 0.8250 0.8427 0.1805; 0.9335 0.8399 0.4267; 0.8168 0.8410 0.6762; 0.9356 0.8567 0.9235"}}, "notes_on_the_results": {"doubts": ["The cell that is listed as tetragonal is so only on average. It has distorted with the cell's own period, and only 50% of the Hf and Zr that could have eight bonds keep them. An undistorted tetragonal phase would lie higher.", "In LDA, the Pbcn phase relaxed to a structure nearer to the monoclinic phase. It ended 0.16 Å rms from the pure monoclinic phase, with 0 atoms over 0.7 Å from its sites, and 23% of the way to the Pbcn phase."]}, "run_times": ["one phase's search with PET-MAD, and its r²SCAN+rVV10 relaxations in our DFT code, 10 runs (95 atoms): 638 to 3,244 s each on 4 vCPUs (AMD EPYC).", "tighter r²SCAN+rVV10 relaxations of the phases in our DFT code, 7 runs (95 atoms): 67 to 208 s each on 8 vCPUs (AMD EPYC 9755, Intel Xeon).", "one phase's r²SCAN+rVV10 relaxations in our DFT code as a clamped film, with starts and steps from PET-MAD, 6 runs (95 atoms): 120 to 898 s each on 8 vCPUs (AMD EPYC, Intel Xeon).", "r²SCAN+rVV10 single points in our DFT code, with a search for lower electronic states and Bader charges (95 atoms): 3,295 s on 8 vCPUs (Intel Xeon).", "the phases, bands and saddle relaxed again in r²SCAN, in our DFT code, with steps from PET-MAD (95 atoms): 5,240 s on 8 vCPUs (Intel Xeon).", "tighter r²SCAN relaxations of the phases in our DFT code (95 atoms): 474 s on 8 vCPUs (AMD EPYC).", "r²SCAN single points in our DFT code, with a search for lower electronic states (95 atoms): 1,419 s on 8 vCPUs (Intel Xeon).", "the phases, bands and saddle relaxed again in PBEsol, in our DFT code, with steps from PET-MAD (95 atoms): 1,834 s on 8 vCPUs (AMD EPYC).", "tighter PBEsol relaxations of the phases in our DFT code (95 atoms): 386 s on 8 vCPUs (Intel Xeon).", "PBEsol single points in our DFT code, with a search for lower electronic states (95 atoms): 347 s on 8 vCPUs (Intel Xeon).", "the phases, bands and saddle relaxed again in LDA, in our DFT code, with steps from PET-MAD (95 atoms): 4,301 s on 8 vCPUs (Intel Xeon).", "tighter LDA relaxations of the phases in our DFT code (95 atoms): 742 s on 8 vCPUs (Intel Xeon).", "LDA single points in our DFT code, with a search for lower electronic states (95 atoms): 177 s on 8 vCPUs (AMD EPYC).", "HSE06 single points in our DFT code, with a search for lower electronic states (95 atoms): 6,262 s on 16 vCPUs (Intel Xeon)."]}